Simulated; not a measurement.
{"formula": "La3Cu2Al3", "space_group": "Cmcm", "property": "surface energy and work function", "of": {"face": "(0 1 0)", "termination": "La, with 2 La at 0.12 Å beneath it as cut"}, "method": {"name": "r²SCAN on a slab", "program": "dft", "known_error": "In our r²SCAN tests, work functions were 0.2 eV too low on average and up to 0.7 (37 faces of 16 crystals), and five elements' mean surface energies within 21% of measurement; compounds' are untested."}, "notes": ["The surface stress is rough: in our test on one face of a metal, it went from 0.8 to 1.9 N/m with the mesh and the thickness.", "The cut breaks 14.1 La–Al (3.16 to 3.48 Å), 14.1 La–La (3.65 to 3.97 Å), 5.6 La–Cu (3.08 Å) and 2.8 Al–Al (2.73 Å) bonds per nm², for the two new faces together.", "The slab is bare and stoichiometric. A learned potential (PET-OMat) chose its cut and starting positions, from which r²SCAN relaxed it. A reconstruction may have been missed, and no other thickness was tried."], "structure": {"cell": {"a": 4.661, "b": 10.403, "c": 15.209}, "sites": [["La", "4c", 0, 0.0844, 0.25], ["La", "8f", 0, 0.4039, 0.1128], ["Cu", "8f", 0, 0.3013, 0.5937], ["Al", "4c", 0, 0.781, 0.25], ["Al", "8f", 0, 0.1223, 0.0326]], "relaxed_in": "r²SCAN", "starting_structure": "a calculated one from the Alexandria database", "slab": {"atoms": 32, "thickness_A": 10.4, "surface_cell": {"a": 4.66, "b": 15.21, "gamma": 90.0}}}, "values": {"surface_energy_J_per_m2": 0.76, "work_function_eV": 2.6, "tensile_surface_stress_averaged_over_directions_N_per_m": 1.3, "outer_atoms_move_out_from_slab_middle_A": {"La": -0.22}}, "ground_state": {"method": "r²SCAN", "program": "dft", "energy_above_hull_meV_per_atom": 41, "magnetic_order": "none"}, "run_times": {"this_property": ["The learned potential PET-OMat, first guess at the structure, which DFT may not use (16 atoms): 11 s on 4 vCPUs (AMD EPYC).", "The learned potential PET-OMat, screening and relaxations of candidate slabs, 3 runs (at most 112 atoms): from 31 s (1 face) to 5.9 min (15 faces) on 16 vCPUs, summing to 7.0 min.", "r²SCAN relaxation in a fixed cell, 3 runs (cell with vacuum): from 46 s (16 atoms, 64 k-points, 6 steps) to 1.7 min (32 atoms, 24 k-points, 5 steps) on 16 vCPUs, summing to 3.5 min.", "r²SCAN single point, 6 runs: from 17 s (16 atoms, 144 k-points, cell with vacuum) to 1.8 min (80 atoms, 24 k-points, cell with vacuum) on 16 vCPUs, summing to 4.5 min.", "Together these used 4.0 vCPU-hours.", "These runs were for 3 cuts of its faces together."]}}